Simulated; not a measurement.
{"property": "XPS core-level shifts at a defect", "host": "In₀.₅Ga₀.₅As, with In and Ga in alternate (001) planes (the real alloy is mostly random)", "formula": "InGaAs2", "space_group": "P-4m2", "defect": "a vacancy of Ga", "symbol": "v_Ga(-3)", "charge": -3, "series": ["Core-level shifts of the host's atoms around native defects in In₀.₅Ga₀.₅As, with In and Ga in alternate (001) planes (the real alloy is mostly random)"], "method": "Every value is calculated by DFT, and not measured, in the plane-wave PAW program VASP 6.6.1. The cell has 216 sites, on a lattice from r²SCAN in our DFT code, with one mean-value k-point, a cutoff of 410 eV, a finer grid for the density than usual and the PAW files As_GW, Ga_GW and In. The Ga that gets a hole has Ga_d_GW instead, whose d shell is in the valence, both with the hole and without, but not in the relaxation or the table of atoms. The In that gets a hole has In_d instead, whose d shell is in the valence, both with the hole and without, but not in the relaxation or the table of atoms. The start is the lowest state of this charge in an earlier search of many sites, shapes and spins, in r²SCAN and HSE06. Its relaxation is in the meta-GGA r²SCAN, as a closed shell. That state's bonds, charges and core levels are used to choose at most three atoms, within 5.5 Å of the defect. On that structure, r²SCAN, the screened hybrid HSE06 and the GGA PBEsol give each one's binding energy as the difference of two total energies (ΔSCF), without and with a whole core hole. Its electron leaves the cell, the valence electrons relax, and the atoms and the other core electrons are held. The hole has no spin, and there is no spin–orbit coupling. Such an energy holds a constant of the PAW file, so only its shift is given, from a reference in the same supercell. Our own code aligns each cell with the perfect one by its far atoms' core levels, and takes out the potential of a charged defect's images, as Kumagai and Oba's point charges (Phys. Rev. B 89, 195205) in the crystal's calculated static permittivity. Bader charges are from critic2, with the smooth valence density summed in the whole density's basins, so they can differ from all-electron ones. The warm-ups start from neutral atoms' density, which in a charged cell draws a harmless warning from VASP's mixer (BRMIX).", "definitions": "A positive shift is to a higher binding energy. It's that between two peaks of one sample, with one Fermi level, in the limit of few defects. A defect that moves the Fermi level also moves all the peaks together, which isn't counted. A charged defect's own potential is counted, with no screening by free carriers or by a nearby defect of the other sign. The initial-state part is from the Kohn–Sham core level in the ground state, and the screening part is the rest, which is negative where the electrons screen the hole better than at the reference. The final state is the one that an SCF with a closed shell reached, and there are no satellites, widths or intensities. Few atoms lie beside a dilute defect, so a shift doesn't show that its peak could be seen. A small v is a vacancy.", "lab_check": "This method missed its lab check, whose mark was a mean miss of 25%. On 36 shifts of a host's atom with one or two known bonds changed, r²SCAN's mean miss was 0.63 eV, or 56% of the measured shifts' mean size (59% in HSE06 and 52% in PBEsol). Of the 34 that were measured at 0.3 eV or more, it gave 33 the right sign and 1 almost no shift, but it gave the smaller shift of Si–H in silicon the wrong sign. All are lines of O, C, Si, Ge or As, so no metal's line was checked, and none was measured at a lone defect in a bulk crystal. They are of the same bond at a surface, at an interface or in a film, where its strain, screening and charge differ. Our shift was too large in 13 of the 14 where our defect was charged (mostly O–H), and too small in 15 of the 22 where it was neutral. On 6 shifts between two forms of a guest, mostly in heavily doped or implanted samples, r²SCAN's mean miss was 2.55 eV (89%), with every sign right. Most of that miss is from two shifts in SiO₂ between forms of opposite charge, which it made about 2.5 times too large.", "known_error": "In our tests in r²SCAN, a cell about twice as large moved 35 shifts at 16 charged defects by a mean 0.02 eV (1.5% of their mean size) and at most 0.08, and 12 shifts at 6 neutral ones by a mean 0.04 eV (6%) and at most 0.15, at a deep defect in silicon. A cutoff of 600 eV with harder PAW files for the light elements moved 20 shifts by a mean 0.01 eV (0.7%). Like atoms' core levels in the perfect cells differ by up to 0.04 eV, and mostly by under 0.01, so a shift of under 0.1 eV means little. Searching 61 defects again, with three times the random moves, found a lower state at 7 of their 183 stable charges (4%).", "notes": ["With one k-point, atoms that should be alike beside a deep defect in silicon can differ in their places and shifts, and the most shifted of them is the one given. This host's narrow gap probably gives it the same error.", "This PAW file for As freezes the shallow 3d shell that holds the hole, which can put its shifts off, above all beside O or F. "], "lines": [{"line": "As 3d", "atom": "As1", "which": "the As whose bonds the defect changes most, or one of several such, which is on or near a site of its own, 2.2 Å from the nearest part of the defect", "neighbours_in_r²SCAN": "1 Ga at 2.43 Å and 2 In at 2.60 Å", "Bader_charge_in_r²SCAN_e": -0.53, "against": "the line of As in the perfect crystal", "shift_eV": {"r²SCAN": -1.17, "HSE06": -1.2, "PBEsol": -1.06}, "agreement_between_methods": "The three methods agree on the sign. They span 0.14 eV, or 12% of their mean size.", "parts_in_r²SCAN_eV": {"initial_state": -1.12, "screening": -0.05}, "alignment_and_images_included_in_r²SCAN_eV": -0.5, "reference_sites_in_r²SCAN": [{"neighbours": "2 Ga at 2.48 Å and 2 In at 2.63 Å", "Bader_charge_e": -0.69}]}, {"line": "Ga 2p", "atom": "Ga16", "which": "of the Ga at and around the defect, the one with the largest initial-state shift, which is on or near a site of its own, 4.1 Å from the nearest part of the defect", "neighbours_in_r²SCAN": "4 As at 2.42 to 2.52 Å", "Bader_charge_in_r²SCAN_e": 0.63, "against": "the line of Ga in the perfect crystal", "shift_eV": {"r²SCAN": -0.8, "HSE06": -0.82, "PBEsol": -0.75}, "agreement_between_methods": "The three methods agree on the sign. They span 0.07 eV, or 9% of their mean size.", "parts_in_r²SCAN_eV": {"initial_state": -0.79, "screening": -0.01}, "alignment_and_images_included_in_r²SCAN_eV": -0.48, "reference_sites_in_r²SCAN": [{"neighbours": "4 As at 2.48 Å", "Bader_charge_e": 0.68}]}, {"line": "In 3d", "atom": "In11", "which": "of the In at and around the defect, the one with the largest initial-state shift, which is on or near a site of its own, 4.1 Å from the nearest part of the defect", "neighbours_in_r²SCAN": "4 As at 2.59 to 2.66 Å", "Bader_charge_in_r²SCAN_e": 0.67, "against": "the line of In in the perfect crystal", "shift_eV": {"r²SCAN": -0.74, "HSE06": -0.76, "PBEsol": -0.7}, "agreement_between_methods": "The three methods agree on the sign. They span 0.06 eV, or 8% of their mean size.", "parts_in_r²SCAN_eV": {"initial_state": -0.73, "screening": -0.01}, "alignment_and_images_included_in_r²SCAN_eV": -0.48, "reference_sites_in_r²SCAN": [{"neighbours": "4 As at 2.63 Å", "Bader_charge_e": 0.71}]}], "structure_in_r²SCAN": {"shape": "A 4-fold site of Ga is empty.", "largest_force_eV_per_Å": 0.02, "triplet_above_the_closed_shell_at_this_structure_and_k_point_eV": 1.09, "nearest_and_most_shifted_atoms": {"columns": "atom, x, y and z (Å from the defect's middle), Bader charge (e), and initial-state shift (eV; As 3d, Ga 2p and In 3d) from its own site in the perfect crystal, or for one of the defect's own atoms from its reference. The initial-state shifts of Ga and In are rough here, with the d shell frozen, which has moved them by up to 0.6 eV, or more than their size", "rows": ["As1 0.001 1.886 1.155 -0.53 -1.12", "As2 0.001 -1.903 1.172 -0.54 -1.16", "As3 -1.910 0.015 -1.163 -0.54 -1.16", "As4 1.913 0.015 -1.163 -0.54 -1.16", "In5 -1.952 2.086 2.858 +0.67 -0.71", "In6 1.954 2.086 2.857 +0.67 -0.71", "In7 -2.091 -1.944 -2.862 +0.67 -0.70", "In8 2.093 -1.944 -2.862 +0.67 -0.70", "In9 -1.954 -2.092 2.865 +0.67 -0.72", "In10 1.957 -2.091 2.865 +0.67 -0.72", "In11 -2.095 1.958 -2.871 +0.67 -0.72", "In12 2.097 1.958 -2.871 +0.67 -0.72", "Ga13 0.001 4.071 0.093 +0.63 -0.78", "Ga14 0.001 -4.084 0.107 +0.63 -0.80", "Ga15 -4.090 -0.001 -0.106 +0.63 -0.81", "Ga16 4.093 -0.001 -0.107 +0.63 -0.81"]}, "primitive_cell_Å": ["4.1530 0.0000 0.0000", "0.0000 4.1530 0.0000", "0.0000 0.0000 5.9224"], "supercell_matrix": [[3, -3, 0], [3, 3, 0], [0, 0, 3]], "nearest_image_Å": 17.6}, "run_times": ["r²SCAN relaxation in VASP, with core levels and a triplet's single point (215 atoms): 1,760 s on 16 vCPUs (AMD EPYC).", "r²SCAN relaxation of the perfect cell in VASP, with core levels (216 atoms): 1,506 s on 16 vCPUs (AMD EPYC).", "r²SCAN single point in VASP, and its Bader charges in critic2, 2 runs (215 to 216 atoms): 839 to 931 s each on 16 vCPUs (AMD EPYC, Intel Xeon).", "r²SCAN single points without a core hole and with each, in VASP, from a semilocal warm-up, 6 runs (215 to 216 atoms): 770 to 3,294 s each on 16 vCPUs (AMD EPYC, Intel Xeon).", "HSE06 single point without a core hole, in VASP, from a semilocal warm-up, 6 runs (215 to 216 atoms): 2,165 to 3,449 s each on 16 vCPUs (AMD EPYC, Intel Xeon).", "HSE06 single point with a core hole, in VASP, from a semilocal warm-up, 6 runs (215 to 216 atoms): 2,270 to 3,465 s each on 16 vCPUs (AMD EPYC).", "PBEsol single points without a core hole and with each, in VASP, from a semilocal warm-up, 6 runs (215 to 216 atoms): 527 to 1,661 s each on 16 vCPUs (AMD EPYC).", "PBEsol single point without a core hole, in VASP, from a semilocal warm-up (216 atoms): 262 s on 16 vCPUs (AMD EPYC)."]}